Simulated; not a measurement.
{"formula": "Cu2InGaTe2Se2", "space_group": "C2", "property": "surface energy and band edges", "of": {"face": "(1 1 0)", "terminations": ["Cu, with Se at 0.83 Å beneath it as cut", "Te, with In at 0.73 Å beneath it as cut"]}, "method": {"name": "r²SCAN+rVV10 on a slab, with HSE06 for the band edges that are marked so", "program": "dft", "known_error": "In our tests on ten faces, ionisation energies were on average 0.4 eV off in HSE06 and 0.8 in r²SCAN, and up to 1.1 and 1.7 too low (MgO), and seven faces' affinities 0.3 and 0.4 eV off on average, and up to 0.9 and 1.2; the surface energy is untested."}, "notes": ["The cut breaks 5.2 Cu–Te (2.55 to 2.56 Å), 2.6 Cu–Se (2.45 Å) and 2.6 In–Se (2.63 Å) bonds per nm², for the two new faces together.", "The slab's two sides differ, so its energy and stress are their means, and any pair of numbers is in the order of the terminations.", "The slab is bare and stoichiometric. A learned potential (PET-OMat) chose its cut and starting positions, from which r²SCAN+rVV10 relaxed it, with its middle held. A reconstruction may have been missed.", "The remaining notes are on the crystal's structure and ground state.", "r²SCAN+rVV10 puts Cu's and Ag's filled d levels too high, so such a compound's gap is typically 0.6 to 1.1 eV too narrow, and can close.", "With spin–orbit coupling a gap in r²SCAN+rVV10 is usually too narrow, so it needn't be nearer the real one than the gap without."], "caution": "Some of these results are doubtful; see the notes after them.", "structure": {"cell": {"a": 8.336, "b": 11.744, "c": 5.893, "beta": 134.89}, "sites": [["Cu", "2a", 0, 0, 0], ["Cu", "2b", 0, 0.2748, 0.5], ["In", "2a", 0, 0.5055, 0], ["Ga", "2b", 0, 0.769, 0.5], ["Te", "4c", 0.2236, 0.1433, 0.9858], ["Se", "4c", 0.2354, 0.8826, 0.4725]], "relaxed_in": "r²SCAN+rVV10", "starting_structure": "a calculated one from the Materials Project", "slab": {"atoms": 32, "thickness_A": 21.1, "surface_cell": {"a": 5.89, "b": 7.2, "gamma": 65.9}}}, "values": {"mean_surface_energy_J_per_m2": 0.53, "ionisation_energy_eV": [4.91, 4.8], "electron_affinity_eV": [4.56, 4.45], "ionisation_energy_hse06_eV": [5.29, 5.16], "electron_affinity_hse06_eV": [4.31, 4.19], "mean_tensile_surface_stress_averaged_over_directions_N_per_m": 0.1, "outer_atoms_move_out_from_slab_middle_A": [{"Cu": -1.14}, {"Te": 0.13}]}, "ground_state": {"method": "r²SCAN+rVV10", "program": "dft", "energy_above_hull_meV_per_atom": 34, "magnetic_order": "none"}, "notes_on_the_results": {"notes": ["Relaxing forms new Cu–Cu bonds of 2.67 Å.", "It moves Cu atoms by up to 1.3 Å, so the values are of a face that has rearranged, and may no longer end as it was cut.", "The values leave out spin–orbit coupling, which takes the crystal's gap from 0.35 to 0.24 eV, and can move both band edges.", "Another cut of this face gives 0.53 J/m², as the mean of its two sides."]}, "run_times": {"this_property": ["The learned potential PET-OMat, first guess at the structure, which DFT may not use (8 atoms): 9 s on 4 vCPUs (AMD EPYC).", "The learned potential PET-OMat, screening and relaxations of candidate slabs, 3 runs (at most 128 atoms): from 56 s (1 face) to 7.4 min (14 faces) on 16 vCPUs (AMD EPYC), summing to 9.6 min.", "r²SCAN+rVV10 single point, 12 runs: from 19 s (8 atoms, 140 k-points) to 14 min (40 atoms, 16 k-points, cell with vacuum) on 4 vCPUs, summing to 34 min.", "r²SCAN+rVV10 single point, 2 runs (24 atoms, 20 k-points, cell with vacuum): 32 to 34 s each on 16 vCPUs (AMD EPYC).", "r²SCAN+rVV10 relaxation in a fixed cell, 4 runs (16 k-points, cell with vacuum): from 32 s (24 atoms, 5 steps) to 72 s (40 atoms, 6 steps) on 16 vCPUs (AMD EPYC), summing to 3.0 min.", "r²SCAN+rVV10 relaxation in a fixed cell, 2 runs (24 atoms, 16 k-points, cell with vacuum, 6 steps): 5 s each on one H100 GPU.", "r²SCAN+rVV10 single point with band energies (40 atoms, 16 k-points, bands at 20 k-points, cell with vacuum): 2.0 min on 16 vCPUs (AMD EPYC).", "r²SCAN+rVV10 single point with band energies (8 atoms, 112 k-points, bands at 1 k-point): 21 s on 4 vCPUs (AMD EPYC).", "HSE06 single point with band energies (8 atoms, 75 k-points, bands at 2 k-points): 37 s on 16 vCPUs (AMD EPYC).", "HSE06 single point (8 atoms, 75 k-points): 62 s on 16 vCPUs (AMD EPYC).", "r²SCAN+rVV10 single point with band energies (8 atoms, 75 k-points, bands at 1 k-point): 11 s on 4 vCPUs (AMD EPYC).", "r²SCAN+rVV10 single point with band energies, 4 runs (32 atoms, 20 k-points, bands at 29 k-points, cell with vacuum): 73 to 93 s each on 16 vCPUs (AMD EPYC), summing to 5.3 min.", "r²SCAN+rVV10 single point, 9 runs (cell with vacuum): from 12 s (24 atoms, 9 k-points) to 41 s (32 atoms, 20 k-points) on 16 vCPUs (AMD EPYC), summing to 3.5 min.", "HSE06 single point, 5 runs (24 atoms, 9 k-points, cell with vacuum): 65 s to 1.8 min each on 16 vCPUs (AMD EPYC), summing to 6.9 min.", "r²SCAN+rVV10 relaxation in a fixed cell, 4 runs (32 atoms, 16 k-points, cell with vacuum): from 48 s (5 steps) to 71 s (7 steps) on 16 vCPUs (AMD EPYC), summing to 4.1 min.", "Together these used 12 vCPU-hours and 11 s of an H100.", "These runs were for 5 cuts of its faces together."]}}